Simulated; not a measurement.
{"formula": "KMnF3", "space_group": "I4/mcm", "property": "orbital make-up of the electronic states", "method": {"name": "r²SCAN+U (U = 1.7 eV on Mn), with Löwdin's projections of the states", "program": "our DFT code", "known_error": "In our tests on eleven compounds of Cr to Ni, VASP's U, which acts on other orbitals than our DFT code's, gave the d states 1 to 9 points more of the valence edge, in one made the lowest empty state another band's, and moved the d states' centre up by up to 0.4 eV and the anion's p down by up to 0.6 in the five where those were compared, while another choice of orbitals often changes a share by 10 to 60% of itself."}, "notes": ["Our DFT code projects the states on free atoms' orbitals, made orthogonal by Löwdin's method, and our own script averages over energy, so counts and shares are approximate.", "A shell's centre is the mean energy of the middle 80% of its filled states, over all its element's atoms, and its marks are the means around their 10% and 90% points. Its count includes its share of the bonds, so a formally empty shell has one too.", "What a shell has below the lowest energy that is counted, as in the 2s bands of N, O and F, is left out, so its count can be short.", "Energies are from the valence-band top, and states are counted down to −12 eV, or −17 for K 3p. A shell may have gaps between its marks, so its centre is a mean and needn't be a level. Weight in a distant band can pull a mark far out, and the centre too.", "The U lowers the filled states of the shell that it acts on and raises the empty ones, so these figures depend on its size.", "The shares of the highest filled and the lowest empty state are means over any states that are degenerate with them. Those within 0.3 eV can differ, since a flatter band nearby can outweigh that state.", "The remaining notes are on the crystal's structure and ground state.", "In our tests on five chlorides and bromides, the gap in r²SCAN with a U was up to 1.5 eV too narrow. We have tested no fluoride, whose gap may be several eV too narrow.", "r²SCAN+U can choose the wrong magnetic order, or give one to a crystal that really has none."], "caution": "Some of these results are doubtful; see the notes after them.", "values": {"filled_shells": {"K 3p": {"electrons_per_atom": 6.0, "centre_eV": -12.45, "lower_mark_eV": -12.5, "upper_mark_eV": -12.4}, "Mn 3d": {"electrons_per_atom": 5.2, "centre_eV": -1.57, "lower_mark_eV": -5.0, "upper_mark_eV": -0.1}, "F 2p": {"electrons_per_atom": 5.8, "centre_eV": -4.17, "lower_mark_eV": -5.4, "upper_mark_eV": -2.9}}, "shares_within_0.3_eV_of_the_valence_band_top_percent": {"Mn 3d": 74, "F 2p": 23, "the rest": 3}, "shares_within_0.3_eV_of_the_conduction_band_bottom_percent": {"F 2p": 2, "the rest": 98}, "shares_of_the_highest_filled_state_percent": {"Mn 3d": 72, "F 2p": 26, "the rest": 2}, "shares_of_the_lowest_empty_state_percent": {"the rest": 100}}, "structure": {"cell": {"a": 5.883, "c": 8.43}, "sites": [["K", "4b", 0, 0.5, 0.25], ["Mn", "4c", 0, 0, 0], ["F", "4a", 0, 0, 0.25], ["F", "8h", 0.2143, 0.7143, 0]], "relaxed_in": "r²SCAN+U (U = 1.7 eV on Mn)", "starting_structure": "a calculated one from the Materials Project"}, "ground_state": {"method": "r²SCAN+U", "program": "our DFT code", "energy_above_hull_meV_per_atom": 0, "magnetic_order": "antiferromagnetic"}, "notes_on_the_results": {"notes": ["The highest energy at which K 3p holds most of the states is −12.35 eV, and the next band begins 6.00 eV above that.", "The rest of the states lies in shells that aren't named, such as most elements' outer s, or in no orbital, as between the atoms. At the conduction-band bottom it is so large that the named shells are a poor description. Most metals' empty p shells aren't projected on, so their neighbours' counts and shares take in part of that weight.", "The remaining notes are on the crystal's structure and ground state.", "The crystal's relaxation began in space group P4/mbm with 20 atoms in the primitive cell, and ended within 0.03 Å of the higher symmetry of space group I4/mcm."]}, "run_times": {"this_property": ["Our DFT code, r²SCAN+U single point with density of states (20 atoms, 75 k-points, 700-point k-mesh for the density of states, spin-polarised): 41 s on 16 vCPUs (AMD EPYC)."]}}